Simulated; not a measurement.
{"formula": "Ca4Nb2O9", "space_group": "P2_1/c", "property": "lattice thermal conductivity", "of": {"temperature_K": 600}, "method": {"name": "the phonons' Boltzmann equation with three-phonon, four-phonon and isotope scattering, and wave-like tunnelling between branches, on forces from r²SCAN", "program": "The DFT code, phono3py 4.13 and FourPhonon 1.3, with our own scripts for the force constants", "known_error": "In our tests near 300 K, some in PBEsol, crystals that were too anharmonic for this method or had imaginary modes came out at 0.3 to 4 times the measured value."}, "notes": ["The crystal is taken as perfectly ordered, and any mixing of its elements on one kind of site, as in a solid solution, would usually lower the conductivity, and greatly if their masses differ widely.", "An element's sites are numbered in the order in which the structure lists them.", "Wavevectors q are in the reciprocal axes of the conventional cell.", "The remaining notes are on the crystal's structure and ground state.", "In a wide-gap oxide of Ti, V, Nb, Ta, Mo or W, the gap in r²SCAN is typically 0 to 15% below the measured edge of absorption, by our tests."], "caution": "Some of these results are doubtful; see the notes after them.", "structure": {"cell": {"a": 9.82, "b": 5.522, "c": 17.049, "beta": 123.98}, "sites": [["Ca", "2a", 0, 0, 0], ["Ca", "2d", 0.5, 0, 0.5], ["Ca", "4e", 0.0449, 0.0204, 0.3917], ["Ca", "4e", 0.2865, 0.5022, 0.7705], ["Ca", "4e", 0.3776, 0.0165, 0.0738], ["Nb", "4e", 0.1768, 0.5103, 0.3371], ["Nb", "4e", 0.3301, 0.5082, 0.1621], ["O", "4e", 0.0474, 0.7005, 0.7502], ["O", "4e", 0.1244, 0.616, 0.4246], ["O", "4e", 0.1714, 0.1699, 0.5515], ["O", "4e", 0.1995, 0.7019, 0.6291], ["O", "4e", 0.2232, 0.0926, 0.7342], ["O", "4e", 0.2636, 0.2096, 0.4026], ["O", "4e", 0.3798, 0.6778, 0.3989], ["O", "4e", 0.4435, 0.6183, 0.1066], ["O", "4e", 0.479, 0.2133, 0.2175]], "relaxed_in": "r²SCAN", "starting_structure": "a calculated one from the Materials Project"}, "values": {"conductivity_W_per_m_K": null}, "ground_state": {"method": "r²SCAN", "program": "dft", "energy_above_hull_meV_per_atom": 0, "magnetic_order": "none"}, "notes_on_the_results": {"notes": ["The conductivity isn't settled, since at 600 K the calculated widths of its phonons are on average 8.7% of their frequencies, and we trust this perturbation theory only up to 8%. The fitted force constants give no imaginary phonon.", "The solution itself came to 1.61 W/(m K), as a mean over directions. That and the figures below may be far off, and count as no values. In our tests, crystals that were too anharmonic mostly came out at 0.4 to 0.9 times their measured conductivities, but CuI at 4 times. The force constants were fitted to the forces in 70 randomly displaced supercells, with Born charges found by perturbation theory with r²SCAN.", "By direction, the solution came to 1.55 W/(m K) along a, 1.71 along b and 1.61 along c, and its principal values are 1.52, 1.61 and 1.71. The lowest lies 1° from the normal to b and c.", "The heat capacity is 3.03 MJ/(m³ K). In displacements as large as classical thermal motion's, the cubic forces are 22% of the harmonic ones. The strongest bonds set that figure, which says little of a loosely held atom. Over all the modes, most of which carry little heat, the phonons' widths are on average 8.7% of their frequencies. Four-phonon collisions make 19% of the scattering of those that carry the heat.", "Half of the heat is carried by phonons below 59 cm⁻¹, and nine tenths below 282, in a spectrum that reaches 799. Half is carried by free paths of over 7.9 nm, in modes that hold 0.28% of the heat capacity. Half is carried by phonons that are faster than 3.5 km/s, and half by those that live longer than 2.3 ps. These medians follow whichever modes still carry the heat, so more scattering can raise them.", "By frequency, in steps of 50 cm⁻¹ from zero, the shares of the heat are 32, 43, 5, 4, 3, 3, 2 and 2%, with 5% above 400. By branch, counted from the lowest at each wavevector, the first 6 carry 23, 29, 16, 2, 3 and 1%, and the other 174 together 26%.", "These are the 8 modes with the largest shares of the heat on this mesh of 63 wavevectors, each with its number of equivalent wavevectors, its frequency, speed and lifetime, and their joint share: branch 3 at q = (0, 1/7, 0), ×2, 62 cm⁻¹, 6.6 km/s, 3.5 ps, 9.0%; branch 2 at q = (0, 0, 1/3), ×2, 33 cm⁻¹, 4.0 km/s, 6.0 ps, 5.3%; branch 1 at q = (0, 0, 1/3), ×2, 31 cm⁻¹, 3.8 km/s, 6.6 ps, 5.2%; branch 2 at q = (0, 1/7, 1/3), ×4, 46 cm⁻¹, 3.6 km/s, 3.7 ps, 4.8%; branch 3 at q = (0, 0, 1/3), ×2, 56 cm⁻¹, 5.0 km/s, 3.0 ps, 4.1%; branch 2 at q = (1/3, 0, −1/3), ×2, 47 cm⁻¹, 3.8 km/s, 3.3 ps, 4.0%; branch 2 at q = (0, 1/7, 0), ×2, 35 cm⁻¹, 3.9 km/s, 4.5 ps, 3.9%; branch 2 at q = (1/3, 1/7, −1/3), ×4, 57 cm⁻¹, 3.5 km/s, 2.3 ps, 3.6%. The modes nearest Γ also stand for the longer waves that the mesh misses, so their shares, and those of the lowest frequencies, depend on the mesh. The four-phonon rates are sampled at random, so the lifetime and share of a mode that is scattered mostly that way can be far off.", "It would be 9% higher without four-phonon scattering, the same with one isotope of each element, and the same by relaxation times, which treat every collision as resisting the flow. Tunnelling between modes gives 69% of it, or 1.1 W/(m K), which is left out of the shares of the heat above. Our own correction for the longest sound waves, which phono3py's mesh samples poorly, gives 7% of the conductivity. In grains of 100 nm, whose walls scatter every phonon, it is 1.56 W/(m K), or 97% as much. That includes 1.1 W/(m K) of tunnelling, which was calculated again with the walls' scattering added to the modes' widths. Of the heat in those grains, tunnelling aside, half is carried below 61 cm⁻¹ and nine tenths below 300, and the lowest three branches carry 65%. With tunnelling, the conductivity within such a grain is 1.52 W/(m K) along a, 1.64 along b and 1.56 along c. Tunnelling isn't calculated again for the mean values without four-phonon scattering and with one isotope of each element, but is held at 1.1 W/(m K).", "By the fitted force constants, the lowest optical mode at Γ is 77 cm⁻¹, moving the atoms mostly along b, with 41% of its kinetic energy on Nb (25% on Nb1 and 16% on Nb2), 32% on O and 27% on Ca (14% on Ca4); and the lowest mode of the waves that double the cell, at q = (0, 0, 1/2), is 45 cm⁻¹, moving the atoms mostly along b, with 38% of its kinetic energy on Nb (20% on Nb1 and 18% on Nb2), 33% on Ca and 30% on O. A mode can be low because its atoms are heavy, so these shares needn't show which atom is held most loosely.", "At 600 K its phonons are strongly damped. Heat then also shifts their frequencies, which is left out, and can change the value by a third or more.", "A separate calculation of its harmonic spectrum, by frozen waves, found no imaginary mode at its own wavevectors."]}, "run_times": {"this_property": ["Drawing of randomly displaced supercells: 12 s on 4 vCPUs (AMD EPYC).", "r²SCAN single point, 74 runs: from 14 s (180 atoms, 2 k-points) to 2.1 min (300 atoms, 3 k-points) on 16 vCPUs (AMD EPYC), summing to 62 min.", "r²SCAN DFPT permittivity and Born charges with their ground state (60 atoms, 16 k-points, further k-points of its own for the field's response): 57 s on 16 vCPUs (AMD EPYC).", "phono3py and FourPhonon, phonon Boltzmann transport with three-phonon scattering and randomly sampled four-phonon processes, after a fit of force constants to given forces (60 atoms, 63 three-phonon q-points): 27 min on 32 vCPUs (Intel Xeon).", "Together these used 31 vCPU-hours."]}}